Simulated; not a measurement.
{"formula": "NbFe4Ir", "space_group": "F-43m", "property": "Bader charges", "method": {"name": "r²SCAN, with Bader's analysis of the density", "program": "our DFT code", "known_error": "In our tests on over 100 crystals, our DFT code's and VASP's mean charges of an element differed by 0.01 e in the median, and by about 0.3 e at most, in perchlorates, where our DFT code's match a calculation with all the electrons."}, "notes": ["A Bader charge is not an oxidation state: in a salt it's usually smaller, and in an alloy it also counts how the atoms share the space.", "Our own script averages the atoms' charges, and gives any maximum of the density on a bond between two like atoms of a non-metal or metalloid to those atoms.", "Electrons between the atoms, as in an electride, count as an atom's unless the density has a maximum there.", "The values leave out spin–orbit coupling.", "The remaining notes are on the crystal's structure and ground state.", "r²SCAN puts the magnetic metals Cr, Fe and Co too low in energy beside many of their compounds, so one that has been made can seem unstable, most of all where that element is among its competing phases.", "r²SCAN can give a metal moments that are too large, or that the real one lacks, and can choose the wrong order."], "values": {"mean_charges_e": {"Nb": 1.27, "Fe": -0.02, "Ir": -1.18}, "mean_basin_volumes_Å3": {"Nb": 13.3, "Fe": 11.2, "Ir": 19.9}}, "structure": {"cell": {"a": 6.784}, "sites": [["Nb", "4a", 0, 0, 0], ["Fe", "16e", 0.6248, 0.6248, 0.6248], ["Ir", "4c", 0.25, 0.25, 0.25]], "relaxed_in": "r²SCAN", "starting_structure": "a calculated one from the Alexandria database"}, "ground_state": {"method": "r²SCAN", "program": "our DFT code", "energy_above_hull_meV_per_atom": 67, "magnetic_order": "ferrimagnetic"}, "run_times": {"this_property": ["Our DFT code, r²SCAN single point with Bader charges (6 atoms, 11×11×11 k-mesh, spin-polarised): 53 s on 4 vCPUs (AMD EPYC)."]}}